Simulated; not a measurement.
{"formula": "Cr2NiRh6", "space_group": "Fmmm", "property": "magnetocrystalline anisotropy and orbital moments", "method": {"name": "r²SCAN with spin–orbit coupling, in the projected form, by second variation, summed by tetrahedra", "program": "dft", "known_error": "On 20 ferromagnetic metals in our tests, given their measured structures and orders, it had the measured easy direction for 16 and the anisotropy constant within a factor of two for 10, but another order can reverse its sign. r²SCAN has no unique form for spins that can tilt. On 60 random magnets with small cells, in the DFT code but with smearing, older PAW data and coarser k-meshes, the spin–orbit part in its multicollinear form, which we trust less, differed from the projected form's by a median of 21%, and had the other sign for 6. In the projected form, second variation came within 10% of self-consistent runs for 56 of the 58 of those that had both."}, "notes": ["In the calculated order, spins are opposed in all of the Cr–Ni pairs at 2.62 Å and in none of the Cr–Cr pairs at 2.81 Å. The real crystal's pattern can be another.", "The anisotropy is for 0 K, and includes the dipolar energy. We haven't tested the orbital moments against measurements.", "An element's sites are numbered as they come in the structure.", "The remaining notes are on the crystal's structure and ground state.", "r²SCAN puts the magnetic metals Cr, Fe and Co too low in energy beside many of their compounds, so one that has been made can seem unstable, most of all where that element is among its competing phases.", "r²SCAN can give a metal moments that are too large, or that the real one lacks, and can choose the wrong order."], "structure": {"cell": {"a": 3.786, "b": 11.061, "c": 11.38}, "sites": [["Cr", "8i", 0, 0, 0.3413], ["Ni", "4a", 0, 0, 0], ["Rh", "8h", 0, 0.3362, 0], ["Rh", "16m", 0, 0.1598, 0.1682]], "relaxed_in": "r²SCAN", "starting_structure": "a calculated one from the Alexandria database"}, "values": {"anisotropy_constant_MJ_per_m3": 0.5, "anisotropy_energy_meV_per_magnetic_atom": 0.12, "easy_axis": "b", "hard_axis": "c", "direction_is_clear_of_the_k_point_error": true, "spin_magnetisation_T": 0.19, "orbital_moments_μB": {"spins along b": {"Cr": 0.005, "Ni": 0.051, "Rh1": 0.043, "Rh2": 0.043}, "spins along a": {"Cr": 0.017, "Ni": 0.04, "Rh1": 0.046, "Rh2": 0.045}}}, "ground_state": {"method": "r²SCAN", "program": "dft", "energy_above_hull_meV_per_atom": 62, "magnetic_order": "ferrimagnetic"}, "notes_on_the_results": {"notes": ["Spin–orbit coupling is added to the collinear state by second variation. In r²SCAN the spin moments within atomic spheres are Cr 2.46, Ni −0.59, Rh1 −0.51, Rh2 −0.46 μB. The magnetic atoms are taken to be those of Cr and Ni.", "The easiest direction is b. Spins along a cost 0.123 meV per magnetic atom more, and along c, the hardest, 0.233. The barrier between the first two is K = 0.50 MJ/m³, to within about 0.06 from the k-points and how they are summed.", "In meV per magnetic atom, the energy along a less that along b is made of +0.135 from spin–orbit coupling in second variation with smearing, +0.019 from removing the smearing and −0.030 from the dipolar fields between the atoms (without a sample's shape). Half the change in each element's spin–orbit energy is Cr +0.018, Ni +0.013, Rh +0.095. That splits what two elements cause together equally between them, and would add up to the first part if second order were exact.", "Orbital moments are means over a site's atoms, projected on orthogonalised (Löwdin) atomic orbitals, in second variation, and positive where parallel to the atom's spin.", "The anisotropy field 2|K|/M would be 6.7 T and the hardness 4.24, but no field, magnetic hardness or energy product is given as a value where μ₀M is under 0.2 T.", "The dipolar part is summed over the spin density of the run without spin–orbit coupling. It leaves out each atom's field on itself, taking an atom to be all the points that lie nearest to it. With touching spheres as the atoms, it would be −0.031 meV per magnetic atom, in place of −0.030.", "In its projected form, r²SCAN sees the spin density only along the direction that is being tested, so a tilt of the spins away from that direction has no exchange field.", "The finest k-mesh has 10,125 points. The directions' energies are summed on it by tetrahedra, which have no smearing but converge more slowly with the k-mesh. The density, the spin and orbital moments and the elements' shares have a Gaussian smearing of 0.1 eV. The PAW data and the cutoff, of 528 eV, are the defaults of the DFT code."]}, "run_times": {"this_property": ["r²SCAN single point (9 atoms, 375 k-points, spin-polarised): 29 s on 4 vCPUs (Intel Xeon).", "NumPy and SciPy, dipolar sum over the spin density: 5 s on 4 vCPUs (Intel Xeon).", "r²SCAN single point with force-theorem magnetic anisotropy, continued from the converged state, 2 runs (9 atoms, 375 k-points, spin-polarised): 5.2 min (3,000-point k-mesh for the non-self-consistent bands) and 12 min (10,125-point k-mesh for the non-self-consistent bands) on 4 vCPUs (Intel Xeon).", "Together these used 72 vCPU-minutes."]}}